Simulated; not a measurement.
{"formula": "CuAlS2", "space_group": "I-42d", "property": "the elastic constants, and the bulk, shear and Young's moduli, in a hybrid", "method": {"name": "small strains in a hybrid, starting from the crystal as relaxed in B3LYP", "program": "dft", "run_in": "B3LYP", "as_run": ["The DFT code strained the relaxed crystal in B3LYP. Its stresses are corrected for a coarse k-mesh by runs of r²SCAN."], "in_general": "The crystal is strained slightly along each independent direction, in the hybrid that relaxed it and its own magnetic order. Each cell's atoms are relaxed on a coarse k-mesh, and r²SCAN's change of stress on a fine one corrects for that, except in a magnetic or correlated insulator, or where a strain nearly closes r²SCAN's gap. The moduli are Hill's means at 0 K. The DFT code relaxes the crystal and each strained cell's atoms, and gives the stresses. Our own scripts combine them and fit the constants."}, "notes": ["The DFT code strained the relaxed crystal in B3LYP. Its stresses are corrected for a coarse k-mesh by runs of r²SCAN."], "values": {"bulk_modulus_in_GPa": 72, "shear_modulus_in_GPa": 37, "Young's_modulus_in_GPa": 95}, "structure": {"cell": {"a": 5.418, "c": 10.59}, "sites": [["Cu", "4a", 0, 0, 0], ["Al", "4b", 0, 0, 0.5], ["S", "8d", 0.266, 0.25, 0.125]], "relaxed_in": "B3LYP", "starting_structure": "a measured one from the Crystallography Open Database"}, "notes_on_the_results": {"notes": ["Elastic constants in GPa (atoms relaxed under strains of about 1%, x along a and y in the plane of a and b): C₁₁ = 101, C₁₂ = 53.2, C₁₃ = 58.0, C₃₃ = 108, C₄₄ = 51.2, C₆₆ = 49.3.", "A polycrystal, by Hill's mean: bulk modulus 72.0 GPa, shear modulus 37.2 GPa, Young's modulus 95.2 GPa, Poisson's ratio 0.28.", "Held at the hybrid's lattice and not its own, and with its atoms relaxed, r²SCAN gives a bulk modulus of 66.7 GPa and a shear modulus of 37.6 GPa."]}, "run_times": {"this_calculation": ["r²SCAN relaxation in a fixed cell for the elastic constants, 3 runs (8 atoms, 147 k-points): from 22 s (3 steps) to 62 s (6 steps) on 4 vCPUs (Intel Xeon), summing to 2.1 min.", "r²SCAN relaxation in a fixed cell for the elastic constants, 2 runs (8 atoms, 147 k-points, 6 steps): 13 to 26 s each on 16 vCPUs.", "B3LYP relaxation in a fixed cell for the elastic constants, 4 runs (8 atoms, 32 k-points, 3 steps): 49 to 88 s each on 16 vCPUs, summing to 4.0 min.", "r²SCAN single point for the elastic constants, 8 runs (8 atoms): from 8 s (32 k-points) to 15 s (147 k-points) on 4 vCPUs (AMD EPYC), summing to 88 s.", "Together these used 88 vCPU-minutes."]}}